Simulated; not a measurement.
{"formula": "Sb3Te2S8", "space_group": "C2/m", "property": "electric field gradients and quadrupole couplings", "method": {"name": "r²SCAN+rVV10", "program": "dft", "known_error": "In our tests on 74 crystals, 83 quadrupole couplings of various elements lay typically 10% from the measured ones, and within 25% four times in five, though small ones can be far off."}, "notes": ["The gradients are for atoms at rest. Vzz is the tensor's principal value of largest size. A coupling is the size of eQVzz/h, for the isotope's tabulated quadrupole moment Q (Stone, IAEA, INDC(NDS)-0833, 2021). A site's number counts its element's sites in the structure's order.", "Spin–orbit coupling is left out, which can move the gradients at and beside Sb and Te. In our tests it moved some heavy elements' by next to nothing, and Bi's in Bi₂Se₃ by over half."], "caution": "Some of these results are doubtful; see the notes after them.", "values": {"sites": {"Sb1": {"Vzz_1e21_V_per_m2": -12.9, "asymmetry": 0.93, "Vzz_axis": "along b", "isotope": "121Sb", "quadrupole_coupling_size_MHz": 169, "highest_NQR_line_MHz": 45.3}, "Sb2": {"Vzz_1e21_V_per_m2": -11.7, "asymmetry": 0.26, "Vzz_axis": "along b", "isotope": "121Sb", "quadrupole_coupling_size_MHz": 153, "highest_NQR_line_MHz": 45.4}, "Te": {"Vzz_1e21_V_per_m2": 20.8, "asymmetry": 0.33}, "S1": {"Vzz_1e21_V_per_m2": -3.78, "asymmetry": 0.86, "isotope": "33S", "quadrupole_coupling_size_MHz": 6.35, "highest_NQR_line_MHz": 3.54}, "S2": {"Vzz_1e21_V_per_m2": 16.9, "asymmetry": 0.08, "isotope": "33S", "quadrupole_coupling_size_MHz": 28.4, "highest_NQR_line_MHz": 14.2}, "S3": {"Vzz_1e21_V_per_m2": -7.51, "asymmetry": 0.71, "isotope": "33S", "quadrupole_coupling_size_MHz": 12.6, "highest_NQR_line_MHz": 6.81}}}, "structure": {"cell": {"a": 14.345, "b": 7.495, "c": 6.744, "beta": 107.87}, "sites": [["Sb", "2a", 0, 0, 0], ["Sb", "4h", 0, 0.2487, 0.5], ["Te", "4i", 0.2491, 0, 0.4457], ["S", "4i", 0.1052, 0, 0.7242], ["S", "4i", 0.3451, 0, 0.2227], ["S", "8j", 0.1212, 0.2418, 0.2481]], "relaxed_in": "r²SCAN+rVV10", "starting_structure": "a calculated one from the Alexandria database"}, "ground_state": {"method": "r²SCAN+rVV10", "program": "dft", "energy_above_hull_meV_per_atom": 124, "magnetic_order": "none"}, "notes_on_the_results": {"notes": ["By Löwdin's projections, Sb1's p orbital along the axis of Vzz holds 0.87 electrons, and the two across it 0.76 each on average; Sb2's p orbital along the axis of Vzz holds 0.84 electrons, and the two across it 0.75 each on average. These counts move charge from anions to cations, so they compare only between sites with like neighbours, and to about 0.03 electron. In our tests an imbalance of under 0.2 electron followed the gradient poorly.", "At Te, S1, S2 and S3, a coarser mesh of k-points may change the gradient by up to a quarter, or by 0.04 × 10²¹ V/m² where it is small.", "Where the asymmetry is near 1, Vzz's sign and axis say little."]}, "run_times": {"this_property": ["r²SCAN+rVV10 single point with electric field gradients, 2 runs (13 atoms): 18 s (270 k-points) and 29 s (576 k-points) on 16 vCPUs (AMD EPYC).", "r²SCAN+rVV10 single point (13 atoms, 270 k-points): 22 s on 16 vCPUs (AMD EPYC).", "Together these used 18 vCPU-minutes."]}}